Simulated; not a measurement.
{"material": "P4/nmm ZrS(001) on I4/mcm Cr₅B₃(001)", "family": "joints between two conductors", "design": {"substrate": "Cr5B3", "film": "ZrS", "fit": 1}, "method": "One abrupt interface between two stoichiometric slabs in vacuum, at 0 K, with the film strained to the substrate. Indices are on the axes of each space group's standard setting. Each crystal was relaxed beforehand in r²SCAN+rVV10 in VASP. The learned potential PET-MAD ranked its faces and endings, and with D3 chose the arrangement, and but for magnetic metals and some other magnets set the film's thinning and inner displacements and each slab's far face, which DFT holds as they are. r²SCAN+rVV10 in our DFT code (PAW, 480 eV, dipole correction) relaxed up to 6 Å on each side of the interface, and the same atoms of each slab alone, for up to three pairs of endings. The values are those of the pair with the highest work of separation less the cost of its two cuts, which is the potential's less what the bare slabs gain in DFT.", "check_against_measurements": {"summary": "The works were compared with published values for 30 pairs. The 6 pairs of solid elements, whose values rest on estimated surface energies, were 0.27 J/m² off (root mean square), but the 24 of a metal on a carbide, nitride or boride, mostly measured as liquid drops and then raised by 28% (the median by which the solid metals' calculated surface energies exceed their liquids' measured surface tensions), were 1.3 J/m² too high on average, and their differences hardly beat predicting none (1.15 against 1.26 J/m²). The work functions of 41 faces, nearly all of elements, were 0.31 eV off, and 0.11 eV too low on average. Works between other compounds, and the distance, are unchecked. About a fifth of the library was added after this comparison: most of its magnets, ordered alloys and semimetals, every crystal of over 24 atoms, and those with Pr, Nd or a noble gas.", "properties": {"work of separation": {"bar": "missed, with an error in a change of 1.18 J/m², against a bar of 0.45 and 1.44 for predicting no change", "least_change_taken_as_resolved": "1.45 J/m²"}, "contact potential": {"bar": "missed, with an error in a change of 0.41 eV, against a bar of 0.30 and 0.82 for predicting no change", "least_change_taken_as_resolved": "0.45 eV"}}}, "warnings": ["Nothing tests how far the two crystals would react in time, or whether this interface could be grown. Other faces, endings or oxygen contents can give very different values."], "substrate": {"formula": "Cr5B3", "space_group": "I4/mcm", "lattice_lengths_A": [5.404, 5.404, 9.836], "face": "(001)", "cells_in_the_ending": 1, "outer_planes_before_relaxing": "Cr₄, Cr₂B₄ at 1.4 Å, Cr₄ at 2.9 Å", "on_the_relaxed_bare_face": "each element's outermost atom lies at a depth of 0.0 Å for Cr and 1.3 Å for B", "bare_work_function_eV": 4.43}, "film": {"formula": "ZrS", "space_group": "P4/nmm", "lattice_lengths_A": [3.592, 3.592, 5.526], "face": "(001)", "cells_in_the_ending": 1, "outer_planes_before_relaxing": "S, Zr at 0.6 Å, Zr at 2.7 Å", "on_the_relaxed_bare_face": "each element's outermost atom lies at a depth of 0.0 Å for S and 0.8 Å for Zr", "note": "The lattice lengths are the unstrained crystal's, and the bare levels the strained film's.", "bare_work_function_eV": 3.42}, "fit": "5 cells of ZrS(001) on 2 of Cr₅B₃(001), with [2-10] along [110], in 58.4 Å² and 156 atoms; the film is strained by −4.9% and −4.9% in the plane and +6.4% along its normal", "values": {"work_of_separation_J_per_m2": 3.45, "shortest_distance_across_A": 2.24, "contact_potential_eV": -1.02}, "standard_errors": {}, "definitions": {"work_of_separation_J_per_m2": "The energy to part the interface into two relaxed slabs, with the film still strained.", "shortest_distance_across_A": "The shortest distance between an atom of the substrate and one of the film.", "contact_potential_eV": "The film's work function less the substrate's, on the bare faces that join."}, "search": ["the learned potential PET-MAD, with D3's dispersion, relaxed 32 placings of 3 pairs of endings, and has a work of separation of 3.48 J/m² for this one", "Cr₅B₃ ends, before relaxing and in one cell of its face, in Cr₄, Cr₂B₄ at 1.4 Å, Cr₄ at 2.9 Å", "ZrS ends, before relaxing and in one cell of its face, in S, Zr at 0.6 Å, Zr at 2.7 Å"], "other_endings": ["in the same DFT with Cr₅B₃ ending in B, Cr₄ at 1.0 Å, Cr₂B₄ at 2.5 Å (the cut goes through a plane of B₂, and leaves it partly filled, with B), which ranks 1.16 J/m² behind: contact potential −1.53 eV and work of separation 2.33 J/m², with a bare work function of 4.95 eV for Cr₅B₃ and Zr–B nearest across (its joined cell's furthest atom, of S, moved 0.98 Å)"], "bonding": "shortest distance across 2.24 Å (S–Cr, the film's atom first); contacts within 1.17 times their covalent radii and 0.7 Å of both atoms' shortest: S–Cr 29.1 per nm² at 2.24–2.85 Å, Zr–Cr 6.8 per nm² at 2.87 Å", "structure": {"cell_A": [[5.404, 5.404, 0.0], [-5.404, 5.404, 0.0], [0.0, 0.0, 44.8]], "symbols": "B B Cr Cr Cr Cr Cr Cr B B B B Cr Cr Cr Cr B B Cr Cr Cr Cr Cr Cr B B B B Cr Cr Cr Cr B B Cr Cr Cr Cr Cr Cr B B B B Cr Cr Cr Cr B B Cr Cr Cr Cr Cr Cr B B B B Cr Cr Cr Cr B B Cr Cr Cr Cr Cr Cr B B B B Cr Cr Cr Cr B B Cr Cr Cr Cr Cr Cr B B B B Cr Cr Cr Cr S Zr Zr S S Zr Zr S S Zr Zr S S Zr Zr S S Zr Zr S S Zr Zr S S Zr Zr S S Zr Zr S S Zr Zr S S Zr Zr S S Zr Zr S S Zr Zr S S Zr Zr S S Zr Zr S S Zr Zr S", "substrate_atoms": 96, "positions_from_the_learned_potential_A": [[2.7, 2.7, 7.1], [-5.4, 5.41, 7.1], [0.97, 3.68, 7.71], [-3.67, 6.38, 7.7], [-0.98, 7.13, 7.7], [3.67, 4.43, 7.7], [-0.0, 0.0, 9.26], [2.7, 2.7, 9.26], [-2.08, 6.03, 9.12], [2.08, 4.78, 9.12], [-0.63, 8.73, 9.12], [0.62, 2.08, 9.12], [-0.93, 7.18, 10.61], [3.63, 4.48, 10.61], [0.92, 3.63, 10.61], [-3.63, 6.33, 10.61], [5.4, 5.4, 11.63], [2.7, 2.7, 11.63], [-1.78, 6.33, 12.65], [-0.93, 9.03, 12.65], [1.78, 4.48, 12.65], [0.93, 1.78, 12.65], [2.7, 2.7, 14.09], [5.4, 5.4, 14.09], [0.64, 3.34, 14.09], [-0.64, 7.47, 14.09], [-3.34, 6.04, 14.09], [3.34, 4.77, 14.09], [1.78, 4.48, 15.53], [0.93, 1.78, 15.53], [-1.78, 6.33, 15.53], [-0.93, 9.03, 15.53], [-2.7, 8.11, 16.55], [0.0, 10.81, 16.55], [0.92, 3.62, 17.56], [-3.62, 6.33, 17.56], [-0.92, 7.18, 17.57], [3.62, 4.48, 17.56], [5.4, 5.41, 18.98], [2.7, 2.7, 18.98], [-2.07, 6.03, 19.02], [2.07, 4.77, 19.02], [-0.63, 8.74, 19.02], [0.63, 2.07, 19.02], [-0.96, 7.16, 20.42], [3.65, 4.44, 20.42], [0.96, 3.65, 20.42], [-3.66, 6.36, 20.42], [-2.7, 2.7, 7.1], [0.0, 5.41, 7.1], [0.97, 9.08, 7.71], [1.73, 6.38, 7.7], [-0.98, 1.73, 7.7], [-1.73, 4.43, 7.7], [-0.0, 5.41, 9.26], [2.7, 8.11, 9.26], [3.33, 6.03, 9.12], [-3.33, 4.78, 9.12], [-0.63, 3.33, 9.12], [0.62, 7.48, 9.12], [-0.93, 1.78, 10.61], [-1.78, 4.48, 10.61], [0.92, 9.03, 10.61], [1.78, 6.33, 10.61], [-0.0, 5.4, 11.63], [2.7, 8.11, 11.63], [3.63, 6.33, 12.65], [-0.93, 3.63, 12.65], [-3.63, 4.48, 12.65], [0.93, 7.18, 12.65], [2.7, 8.11, 14.09], [-0.0, 5.4, 14.09], [0.64, 8.74, 14.09], [-0.64, 2.06, 14.09], [2.06, 6.04, 14.09], [-2.06, 4.77, 14.09], [-3.63, 4.48, 15.53], [0.93, 7.18, 15.53], [3.63, 6.33, 15.53], [-0.93, 3.63, 15.53], [2.7, 8.11, 16.55], [0.0, 5.4, 16.55], [0.93, 9.03, 17.57], [1.78, 6.33, 17.57], [-0.93, 1.78, 17.57], [-1.78, 4.48, 17.57], [-0.0, 5.4, 18.98], [2.7, 8.11, 18.93], [3.34, 6.03, 19.04], [-3.35, 4.78, 19.04], [-0.63, 3.34, 19.04], [0.63, 7.46, 19.04], [-0.94, 1.79, 20.44], [-1.79, 4.46, 20.44], [0.94, 9.02, 20.44], [1.79, 6.34, 20.44], [0.54, 7.02, 37.7], [2.7, 8.1, 36.84], [0.54, 7.02, 34.95], [2.7, 8.1, 34.1], [0.54, 7.02, 31.7], [2.7, 8.1, 30.9], [0.54, 7.02, 28.89], [2.7, 8.1, 28.1], [0.53, 7.01, 25.75], [2.7, 8.11, 24.97], [0.57, 7.09, 22.92], [2.7, 8.1, 21.76], [3.78, 5.94, 37.7], [0.54, 1.61, 36.84], [3.78, 5.94, 34.95], [0.54, 1.61, 34.1], [3.78, 5.94, 31.7], [0.54, 1.62, 30.9], [3.79, 5.94, 28.89], [0.54, 1.62, 28.1], [3.79, 5.93, 25.75], [0.54, 1.62, 24.89], [3.72, 5.98, 22.92], [0.52, 1.57, 22.2], [-0.54, 3.78, 37.7], [1.62, 4.86, 36.84], [-0.54, 3.78, 34.95], [1.62, 4.86, 34.1], [-0.54, 3.78, 31.7], [1.62, 4.86, 30.9], [-0.54, 3.78, 28.89], [1.62, 4.86, 28.1], [-0.53, 3.79, 25.75], [1.62, 4.86, 24.89], [-0.58, 3.72, 22.92], [1.57, 4.88, 22.2], [-2.7, 8.1, 37.7], [-0.54, 9.18, 36.84], [-2.7, 8.1, 34.95], [-0.54, 9.18, 34.1], [-2.7, 8.1, 31.7], [-0.54, 9.18, 30.9], [-2.7, 8.1, 28.89], [-0.54, 9.18, 28.1], [-2.7, 8.1, 25.7], [-0.54, 9.18, 24.89], [2.7, 2.7, 22.8], [-0.52, 9.24, 22.2], [-3.79, 4.86, 37.7], [-1.62, 5.94, 36.84], [-3.78, 4.86, 34.95], [-1.62, 5.94, 34.1], [-3.78, 4.86, 31.7], [-1.62, 5.94, 30.9], [-3.78, 4.86, 28.89], [-1.62, 5.94, 28.1], [-3.79, 4.88, 25.75], [-1.63, 5.94, 24.89], [-3.72, 4.83, 22.92], [-1.57, 5.93, 22.2]], "relaxed_positions_A": [[2.7, 2.7, 7.1], [-5.4, 5.41, 7.1], [0.97, 3.68, 7.71], [-3.67, 6.38, 7.7], [-0.98, 7.13, 7.7], [3.67, 4.43, 7.7], [-0.0, 0.0, 9.26], [2.7, 2.7, 9.26], [-2.08, 6.03, 9.12], [2.08, 4.78, 9.12], [-0.63, 8.73, 9.12], [0.62, 2.08, 9.12], [-0.93, 7.18, 10.61], [3.63, 4.48, 10.61], [0.92, 3.63, 10.61], [-3.63, 6.33, 10.61], [5.4, 5.4, 11.63], [2.7, 2.7, 11.63], [-1.78, 6.33, 12.65], [-0.93, 9.03, 12.65], [1.78, 4.48, 12.65], [0.93, 1.78, 12.65], [2.7, 2.7, 14.09], [5.4, 5.4, 14.09], [0.64, 3.34, 14.09], [-0.64, 7.47, 14.09], [-3.34, 6.04, 14.09], [3.34, 4.77, 14.09], [1.78, 4.48, 15.53], [0.93, 1.78, 15.53], [-1.78, 6.33, 15.53], [-0.93, 9.03, 15.53], [-2.7, 8.11, 16.55], [-0.0, 10.81, 16.54], [0.92, 3.62, 17.57], [-3.62, 6.32, 17.57], [-0.92, 7.19, 17.57], [3.62, 4.49, 17.57], [5.4, 5.4, 18.95], [2.7, 2.7, 18.96], [-2.08, 6.03, 19.03], [2.08, 4.78, 19.03], [-0.63, 8.73, 19.03], [0.63, 2.08, 19.03], [-0.97, 7.13, 20.43], [3.68, 4.43, 20.43], [0.97, 3.68, 20.43], [-3.68, 6.38, 20.43], [-2.7, 2.7, 7.1], [0.0, 5.41, 7.1], [0.97, 9.08, 7.71], [1.73, 6.38, 7.7], [-0.98, 1.73, 7.7], [-1.73, 4.43, 7.7], [-0.0, 5.41, 9.26], [2.7, 8.11, 9.26], [3.33, 6.03, 9.12], [-3.33, 4.78, 9.12], [-0.63, 3.33, 9.12], [0.62, 7.48, 9.12], [-0.93, 1.78, 10.61], [-1.78, 4.48, 10.61], [0.92, 9.03, 10.61], [1.78, 6.33, 10.61], [0.0, 5.4, 11.63], [2.7, 8.11, 11.63], [3.63, 6.33, 12.65], [-0.93, 3.63, 12.65], [-3.63, 4.48, 12.65], [0.93, 7.18, 12.65], [2.7, 8.11, 14.09], [0.0, 5.4, 14.09], [0.64, 8.74, 14.09], [-0.64, 2.06, 14.09], [2.06, 6.04, 14.09], [-2.06, 4.77, 14.09], [-3.63, 4.48, 15.53], [0.93, 7.18, 15.53], [3.63, 6.33, 15.53], [-0.93, 3.63, 15.53], [2.7, 8.11, 16.54], [-0.0, 5.4, 16.54], [0.92, 9.03, 17.58], [1.78, 6.33, 17.58], [-0.92, 1.78, 17.58], [-1.78, 4.48, 17.58], [-0.0, 5.4, 18.95], [2.7, 8.11, 18.86], [3.34, 6.04, 19.07], [-3.34, 4.77, 19.07], [-0.64, 3.34, 19.07], [0.64, 7.46, 19.07], [-0.94, 1.79, 20.48], [-1.79, 4.46, 20.48], [0.94, 9.02, 20.48], [1.79, 6.35, 20.48], [0.54, 7.02, 37.64], [2.7, 8.1, 36.78], [0.54, 7.02, 34.89], [2.7, 8.1, 34.03], [0.54, 7.02, 31.64], [2.7, 8.1, 30.83], [0.54, 7.03, 28.83], [2.7, 8.11, 28.03], [0.52, 7.01, 25.8], [2.7, 8.11, 25.09], [0.57, 7.1, 22.96], [2.7, 8.11, 21.71], [3.78, 5.94, 37.64], [0.54, 1.62, 36.78], [3.78, 5.94, 34.89], [0.54, 1.62, 34.03], [3.78, 5.94, 31.64], [0.54, 1.62, 30.83], [3.78, 5.94, 28.83], [0.54, 1.62, 28.03], [3.8, 5.92, 25.8], [0.55, 1.64, 24.97], [3.71, 5.98, 22.96], [0.51, 1.54, 22.22], [-0.55, 3.78, 37.64], [1.62, 4.86, 36.78], [-0.54, 3.78, 34.89], [1.62, 4.86, 34.03], [-0.54, 3.78, 31.64], [1.62, 4.86, 30.83], [-0.54, 3.78, 28.83], [1.62, 4.86, 28.03], [-0.52, 3.8, 25.8], [1.64, 4.85, 24.97], [-0.57, 3.71, 22.96], [1.54, 4.89, 22.22], [-2.71, 8.1, 37.64], [-0.55, 9.18, 36.78], [-2.7, 8.1, 34.89], [-0.54, 9.18, 34.03], [-2.7, 8.1, 31.64], [-0.54, 9.19, 30.83], [-2.7, 8.11, 28.83], [-0.54, 9.19, 28.03], [-2.7, 8.11, 25.89], [-0.55, 9.17, 24.97], [2.7, 2.7, 22.7], [-0.51, 9.27, 22.22], [-3.79, 4.86, 37.64], [-1.63, 5.94, 36.78], [-3.78, 4.86, 34.89], [-1.62, 5.94, 34.03], [-3.78, 4.86, 31.64], [-1.62, 5.94, 30.83], [-3.78, 4.86, 28.83], [-1.62, 5.94, 28.03], [-3.8, 4.88, 25.8], [-1.64, 5.95, 24.97], [-3.71, 4.83, 22.96], [-1.54, 5.92, 22.22]], "largest_force_eV_per_A": 0.068}, "run_times": ["structure search with the learned potential PET-MAD and D3 (156 atoms): 257 s on 16 vCPUs (AMD EPYC).", "r²SCAN+rVV10 relaxation of a slab in our DFT code, 5 runs (60 to 156 atoms): 76 to 411 s each on 16 vCPUs (Intel Xeon).", "r²SCAN+rVV10 single point of a slab in our DFT code, 5 runs (60 to 156 atoms): 19 to 355 s each on 16 vCPUs (Intel Xeon)."]}